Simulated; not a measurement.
{"formula": "Sc5TiCu6", "space_group": "Immm", "property": "optical response and colour of a metal", "method": {"name": "r²SCAN", "program": "dft", "known_error": "In our tests on 21 metals, its reflectance near 633 nm missed the measured one by 4 percentage points in the median, but by 19 to 28 in copper, TiN and AuAl₂, and in an earlier test by 38 in VN."}, "notes": ["The spectrum is that of independent particles, without local fields or spin–orbit coupling. The free electrons' damping isn't calculated, but taken as 0.1 eV. The transitions between bands are smeared by 0.1 eV, and their lifetimes, which would smooth peaks and dips, are left out.", "A reflectance is a flat surface's at normal incidence, and the colour is that of its mirror reflection in daylight. They and ε are means over polarisations. The film is free-standing and has that mean ε, and the sunlight is AM1.5G. The sphere is far smaller than the wavelength, and a value for a range is a mean over photon energy. The dip is the lowest clear local minimum from 390 to 750 nm, and its place is only rough.", "r²SCAN puts the filled d bands of Cu too high, so any transitions from them begin too low, in a true metal by some tenths of an eV.", "The lowest plasmon is taken as the first energy at which ε₁ rises through zero with an ε₂ under 2, or under 5 if that zero is sharp. The strongest peak of energy loss can lie far higher. Over 8 eV ε₁ often grazes zero, so the plasmon can be many eV wide, and another zero could have counted. Its energy hasn't been tested against measurement."], "values": {"unscreened_plasma_energy_of_free_electrons_eV": 3.6, "least_unscreened_plasma_energy_over_polarisations_eV": 2.96, "polarisation_of_plasmon_and_onset": "along c", "lowest_plasmon_eV": 13.3, "interband_onset_eV": null, "reflectance_percent": {"450 nm": 34, "550 nm": 39, "633 nm": 48, "650 nm": 50}, "permittivity_at_633_nm": {"ε1": -2.8, "ε2": 8.7}, "dip_in_reflectance": {"wavelength_nm": 490, "reflectance_percent": 33}, "interband_ε2": {"0.5 eV": 91, "0.75 eV": 44, "1 eV": 20, "1.25 eV": 13, "1.5 eV": 11, "2 eV": 8.3, "3 eV": 9.0, "5 eV": 7.5}, "plasmonic_quality_−ε1/ε2_at_633_nm": 0.32, "colour_CIELAB": {"L*": 69, "a*": 7, "b*": 7, "C*": 10}, "sunlight_absorbed_by_an_opaque_piece_percent": 43, "daylight_through_a_10_nm_film_percent": 47, "width_of_hyperbolic_range_eV": 0.0, "absorption_of_a_small_sphere_in_water_um2_per_um3": {"400 to 700 nm": 24, "700 to 1350 nm": 8.5}, "mean_interband_ε2_from_800_to_2500_nm": 31}, "structure": {"cell": {"a": 4.53, "b": 6.439, "c": 13.563}, "sites": [["Sc", "2a", 0, 0, 0], ["Sc", "4i", 0, 0, 0.3258], ["Sc", "4j", 0.5, 0, 0.1621], ["Ti", "2d", 0.5, 0, 0.5], ["Cu", "4h", 0, 0.2153, 0.5], ["Cu", "8l", 0, 0.2724, 0.1583]], "relaxed_in": "r²SCAN", "starting_structure": "a calculated one from the Alexandria database"}, "ground_state": {"method": "r²SCAN", "program": "dft", "energy_above_hull_meV_per_atom": 25, "magnetic_order": "none"}, "notes_on_the_results": {"notes": ["The free electrons' plasma energy is 3.60 eV (3.9 along a, 3.0 along b and 3.9 along c). The plasmon is given for light polarised along c, where the crystal conducts best. That polarisation's ε₁ first rises through zero at 2.27 eV, but with an ε₂ of 7.6 that is too damped to count as a plasmon. The lowest zero that is sharp, or has little loss, is the plasmon at 13.30 eV.", "Up to 8 eV, the mean ε₂ of the transitions between bands has local peaks of 11 at 3.7 eV, 9.0 at 5.3 eV and 8.6 at 7.0 eV. For light polarised along c, the ε₂ of the transitions between bands is already over 1 at 0.3 eV, the lowest energy that is looked at, so no onset is given. A clear window, in which it stays under 1 just above the plasmon, is looked for only where the plasmon lies under 5 eV.", "At 633 nm, depending on the polarisation, it reflects 50% along a, 46% along b and 48% along c, a contrast of 3 points by the unrounded values.", "Between 0.5 and 5 eV, a small sphere of it in water absorbs with its most prominent peak at 2.28 eV, where its cross-section for each volume is 26 μm² per μm³ and ε is −0.52 + 7.8i for the polarisation that absorbs most. By 5 eV that cross-section has risen further, to 50. The sphere's plasmon needs ε₁ near −3.5 and a small ε₂.", "From 4.43 eV to 4.84 eV, ε₁ is negative for one polarisation and positive for another, and that is the widest of several such stretches. But to count as hyperbolic it has to be larger in size than ε₂ in both, and no such range is 0.05 eV wide. Within that stretch it comes nearest at 4.56 eV, where ε is −0.16 + 8.6i along a, 0.83 + 7.3i along b and −0.83 + 8.4i along c."]}, "run_times": {"this_property": ["r²SCAN single point with independent-particle optics (12 atoms, 320 k-points, 160-point k-mesh for the optics, 182 bands, k·p interpolation between the k-points): 3.8 min on 4 vCPUs (Intel Xeon)."]}}